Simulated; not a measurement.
{"formula": "Nb5Rh6Cu", "space_group": "Immm", "property": "relaxed structure and formation energy", "method": {"name": "r²SCAN", "program": "dft", "known_error": "On alloys and other crystals with few anions or none in our tests, it missed measured formation enthalpies by 0.05 eV per atom and volumes by 1.5% on average. Its competing phases and elements may have used any of our builds. Put on one zero, their energies agreed within 0.13 meV per atom in nine of ten, but about one magnetic run in fifty ended in another state."}, "notes": ["A learned potential took the relaxation's first steps, and DFT finished it. No distortion of lower symmetry was looked for, except any that an order of spins or orbitals brings, so the crystal may be unstable against one.", "The hull is built from a list of measured and predicted phases of these elements, in the same method. Most of those were relaxed by a learned potential and then loosely by DFT, which in a few left the potential's cell as it was.", "In our tests the cohesive energies of 22 transition metals missed by 0.4 eV per atom on average, and a compound carries its elements' errors in proportion.", "The states at the Fermi level are averaged over about 0.1 eV.", "A label such as Nb1 counts that element's sites, in the structure's order.", "The formation energy is relative to bcc Nb, fcc Rh and fcc Cu.", "Our list of phases has no other structure of this formula, so none was compared."], "structure": {"cell": {"a": 4.079, "b": 7.393, "c": 12.065}, "sites": [["Nb", "2a", 0, 0, 0], ["Nb", "4i", 0, 0, 0.3294], ["Nb", "4j", 0.5, 0, 0.1496], ["Rh", "4h", 0, 0.228, 0.5], ["Rh", "8l", 0, 0.2619, 0.1671], ["Cu", "2d", 0.5, 0, 0.5]], "relaxed_in": "r²SCAN", "before_relaxation": {"source": "a calculated one from the Alexandria database", "space_group": "Immm", "cell": {"a": 4.091, "b": 7.514, "c": 12.194}, "sites": [["Nb", "2a", 0, 0, 0], ["Nb", "4i", 0, 0, 0.3305], ["Nb", "4j", 0.5, 0, 0.1516], ["Rh", "4h", 0, 0.2308, 0.5], ["Rh", "8l", 0, 0.2593, 0.1673], ["Cu", "2d", 0.5, 0, 0.5]]}}, "values": {"formation_energy_eV_per_atom": -0.428, "energy_above_hull_meV_per_atom": 7, "cohesive_energy_eV_per_atom": 6.15, "band_gap_eV": 0.0, "states_at_fermi_level_per_eV_per_atom": 0.65, "unenhanced_sommerfeld_coefficient_mJ_per_K2_per_mol_of_atoms": 1.54, "density_g_per_cm3": 10.46, "volume_Å3_per_atom": 15.16, "magnetic_order": "none", "dimensions_of_bonding": 3, "is_polar": false, "nearest_neighbours_Å": {"Rh–Cu": 2.65, "Nb–Rh": 2.66, "Nb–Nb": 2.72}, "neighbours": {"Nb1": "4 Nb at 2.72 Å and 8 Rh (4 at 2.80 and 4 at 2.86 Å) [cuboctahedron]", "Nb2": "8 Rh (2 at 2.66, 4 at 2.69 and 2 at 2.75 Å), 2 Cu at 2.90 Å and 2 Nb at 2.98 Å [cuboctahedron]", "Nb3": "8 Rh (2 at 2.70, 4 at 2.82 and 2 at 2.83 Å) and 4 Nb (2 at 2.72 and 2 at 2.98 Å) [cuboctahedron]", "Rh1": "2 Cu at 2.65 Å, 6 Nb (2 at 2.66, 2 at 2.70 and 2 at 2.86 Å) and 4 Rh at 2.87 Å [cuboctahedron]", "Rh2": "1 Cu at 2.68 Å, 7 Nb at 2.69 to 2.83 Å and 4 Rh (2 at 2.86 and 2 at 2.87 Å) [cuboctahedron]", "Cu": "8 Rh (4 at 2.65 and 4 at 2.68 Å) and 4 Nb at 2.90 Å [cuboctahedron]"}, "lowest_mixture_of_other_formulas": [{"formula": "NbRh3", "space_group": "P6_3/mmc", "share_of_atoms": 0.467, "formation_energy_eV_per_atom": -0.582, "structure_is_from": "the Materials Project"}, {"formula": "Nb2Rh", "space_group": "P4_2/mnm", "share_of_atoms": 0.45, "formation_energy_eV_per_atom": -0.365, "structure_is_from": "Alexandria"}, {"formula": "Cu", "share_of_atoms": 0.083}], "energy_above_that_mixture_meV_per_atom": 7}, "notes_on_the_results": {"notes": ["No lower state came from starting with parallel or opposed spins."]}, "run_times": {"relaxation_and_ground_state": ["The learned potential PET-MAD, first guess at the structure, which DFT may not use (12 atoms): 13 s on 4 vCPUs (Intel Xeon).", "r²SCAN single point, 7 runs (12 atoms): from 11 s (189 k-points, light settings) to 21 s (189 k-points, spin-polarised, light settings) on 4 vCPUs (AMD EPYC), summing to 1.8 min.", "r²SCAN single point, 5 runs: from 11 s (12 atoms, 540 k-points) to 24 s (24 atoms, 96 k-points, spin-polarised, light settings) on 16 vCPUs (AMD EPYC), summing to 80 s.", "r²SCAN relaxation (12 atoms, 225 k-points, 7 steps): 13 s on 16 vCPUs (AMD EPYC).", "r²SCAN single point with band energies (12 atoms, 288 k-points, bands at 192 k-points): 18 s on 16 vCPUs (AMD EPYC).", "Together these used 38 vCPU-minutes."]}}